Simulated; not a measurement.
{"material": "amorphous Si₅₉H₂₈C₁₃ at 1.970 g/cm³", "family": "covalent amorphous films", "design": {"base": "Si", "second": "H", "second_percent": 28, "third": "C", "third_percent": 13, "fourth": null, "fourth_percent": 0, "packing": 88}, "nominal_atomic_percent": {"C": 13.0, "H": 28.0, "Si": 59.0}, "method": "One cell of this glass, which learned potentials quenched from the melt and DFT then relaxed. One cell's values scatter about the glass's. Springs hindered gas molecules from forming while it was hot, and where there is Si they also hinder any O from bonding to C or H. The density is an input. So fast a quench leaves far more dangling bonds than a real film has, and the composition may really crystallise or unmix. VASP then calculated the cells in r²SCAN+rVV10 at one k-point, without spin. A cell counts as relaxed if no force is over 0.15 eV/Å. A learned potential proposes how the ions follow a strain or a field, and directions in which it slides are pinned. That can leave one cell's modulus a fifth too high. The moduli are Voigt's averages, an upper bound. Neighbours are counted within 0.4 Å of the sum of their covalent radii but not across four-membered rings, and their means are over the atoms other than hydrogen. The mean bond length averages each kind of bond's median, and leaves out bonds to hydrogen. The formation energy is from the elements' crystals and molecules, whose runs had their own cutoff and k-meshes, with no correction. The electrons' responses are plain r²SCAN's. The spectrum is of independent electrons on a finer mesh, with the empty bands raised by HSE06's shift. The index is at 633 nm, from ε∞ in a finite field, with that spectrum's dispersion. A defect's absorption can pull a cell's index below √ε∞.", "check_against_measurements": {"summary": "Against measurements on deposited films, at their measured densities, this method's mean error, and its root-mean-square error in a change, were: Young's modulus 15% high and 31% (9 cases, and 4 with no value); index 31% high and 76% (10 cases, and 7 with no value); dielectric constant κ 4% low and 23% (13 cases, and 1 with no value). Over amorphous materials of all sorts, they were 1% high and 2% for 50 bond lengths, and 1% high and 13% for 53 coordination numbers. The index did no better than predicting no change. No formation energy or thermal conductivity was compared.", "properties": {"Young's modulus": {"bar": "missed, with an error in a change of 31%, against a bar of 22% and 143% for predicting no change", "least_change_taken_as_resolved": "37%"}, "dielectric constant κ": {"bar": "missed, with an error in a change of 23%, against a bar of 15% and 40% for predicting no change", "least_change_taken_as_resolved": "27%"}, "mean bond length": {"bar": "missed, with an error in a change of 2.7% among films, against a bar of 2% and 22% for predicting no change", "least_change_taken_as_resolved": "4%"}, "mean coordination number": {"bar": "missed, with an error in a change of 13% (15% among films), against a bar of 10% and 69% for predicting no change", "least_change_taken_as_resolved": "17%"}}, "failed": {"refractive index": "an error in a change of 76%, against a bar of 3.5% and 18% for predicting no change"}}, "caution": "Some of these results are doubtful; see the notes after them.", "doubts": ["Its gap in r²SCAN is under 0.25 eV on the spectrum's finer mesh, and defect levels often inflate such a cell's ε∞, which here is 10.5."], "atoms_in_the_cell": {"C": 16, "H": 34, "Si": 72}, "density_g_per_cm3": 1.97, "youngs_modulus_gpa": 70.794, "mean_coordination": 3.92, "mean_bond_length_angstrom": 2.178, "formation_energy_ev_per_atom": 0.226, "pressure_gpa": -1.735, "bulk_modulus_gpa": 37.492, "shear_modulus_gpa": 29.864, "electronic_dielectric_constant": 10.509, "hse06_gap_between_levels_at_gamma_ev": 0.543, "failures": [], "structure_from_the_learned_potential": {"cubic_cell_side_angstrom": 12.376, "positions_angstrom": {"C": [[1.833, 1.0, 10.552], [4.364, 11.883, 5.24], [5.652, 5.336, 11.492], [1.134, 3.506, 5.706], [1.928, 6.239, 9.13], [4.858, 6.317, 8.668], [6.098, 3.738, 8.81], [5.619, 2.085, 6.741], [7.818, 1.06, 8.935], [2.832, 1.438, 7.541], [4.973, 1.037, 9.839], [3.627, 2.431, 4.558], [3.403, 4.342, 7.008], [0.687, 3.372, 8.763], [3.352, 3.61, 10.147], [6.266, 5.196, 6.126]], "H": [[2.152, 3.277, 2.502], [0.971, 4.716, 11.17], [4.725, 10.945, 11.068], [0.466, 8.571, 8.788], [11.374, 10.088, 5.661], [3.043, 5.178, 4.263], [3.149, 7.154, 6.768], [8.748, 4.16, 6.965], [0.222, 11.931, 4.039], [10.791, 0.785, 3.185], [12.033, 3.898, 0.382], [0.894, 6.169, 3.101], [10.79, 4.468, 2.621], [1.71, 8.395, 10.934], [8.365, 8.764, 8.39], [11.856, 1.273, 5.254], [6.747, 6.769, 1.654], [9.684, 2.967, 4.104], [7.617, 6.597, 8.274], [10.295, 2.892, 8.23], [0.437, 6.169, 0.766], [11.486, 2.043, 1.726], [6.315, 7.865, 6.895], [1.402, 0.448, 5.564], [3.067, 6.581, 11.667], [8.214, 1.671, 3.48], [10.18, 6.713, 11.773], [11.776, 9.248, 11.175], [2.367, 10.598, 10.449], [11.795, 7.796, 5.453], [10.086, 6.548, 7.398], [1.84, 7.885, 1.68], [1.584, 6.746, 5.48], [1.589, 8.324, 4.332]], "Si": [[1.943, 3.085, 7.337], [7.708, 9.137, 3.013], [5.765, 4.622, 2.603], [3.595, 3.128, 12.003], [10.583, 6.186, 8.768], [5.635, 1.639, 11.676], [5.232, 2.55, 3.53], [8.541, 12.287, 7.618], [2.28, 1.998, 3.297], [4.444, 11.653, 3.161], [8.917, 9.907, 7.6], [6.823, 3.806, 11.731], [6.488, 7.073, 11.183], [3.275, 1.685, 9.473], [5.749, 0.865, 1.855], [8.598, 5.915, 4.206], [9.294, 5.219, 2.099], [4.815, 8.001, 9.56], [8.056, 1.369, 2.014], [1.812, 12.353, 6.921], [0.398, 7.122, 8.445], [7.889, 4.264, 5.738], [9.943, 12.244, 2.378], [4.907, 4.736, 9.828], [4.119, 1.276, 6.017], [1.696, 4.512, 9.893], [11.427, 4.055, 8.089], [11.034, 8.307, 2.164], [10.766, 1.607, 10.941], [11.984, 4.591, 5.884], [5.802, 10.742, 5.884], [7.458, 7.865, 0.904], [2.871, 4.041, 5.203], [1.885, 1.554, 12.373], [9.898, 11.796, 10.822], [10.98, 3.67, 3.992], [11.492, 10.568, 1.619], [10.39, 11.313, 8.602], [11.782, 10.653, 11.687], [5.259, 3.897, 7.079], [0.262, 6.794, 6.131], [5.775, 8.729, 4.251], [3.249, 6.06, 7.763], [4.823, 10.067, 8.019], [9.663, 7.075, 0.756], [6.826, 2.126, 5.279], [8.765, 11.057, 3.947], [9.562, 8.033, 4.002], [2.501, 0.163, 1.942], [9.93, 9.733, 5.515], [0.143, 12.037, 8.391], [2.693, 7.398, 10.454], [4.514, 5.037, 0.599], [2.359, 9.578, 4.107], [6.223, 6.491, 7.427], [7.514, 0.043, 10.561], [0.934, 11.143, 2.997], [6.251, 6.205, 4.417], [0.321, 1.687, 9.594], [3.158, 10.657, 6.13], [0.64, 7.058, 1.94], [7.753, 4.135, 9.629], [7.713, 3.667, 1.478], [6.131, 1.868, 8.573], [7.598, 12.304, 5.509], [9.131, 2.342, 9.413], [4.192, 9.353, 2.658], [8.361, 6.357, 9.739], [12.026, 2.414, 0.399], [1.247, 11.575, 10.393], [5.359, 11.552, 9.858], [0.349, 2.254, 4.546]]}}, "structure_relaxed_by_dft": {"cubic_cell_side_angstrom": 12.376, "positions_angstrom": {"C": [[1.827, 1.021, 10.571], [4.367, 11.895, 5.216], [5.622, 5.365, 11.509], [1.157, 3.489, 5.704], [1.907, 6.261, 9.071], [4.86, 6.327, 8.682], [6.081, 3.749, 8.817], [5.636, 2.08, 6.755], [7.817, 1.025, 8.956], [2.849, 1.431, 7.557], [4.971, 1.055, 9.861], [3.637, 2.42, 4.569], [3.409, 4.342, 7.008], [0.675, 3.368, 8.75], [3.32, 3.634, 10.15], [6.268, 5.187, 6.122]], "H": [[2.121, 3.274, 2.532], [0.921, 4.779, 11.133], [4.693, 10.94, 11.078], [0.399, 8.603, 8.735], [11.395, 10.085, 5.645], [3.07, 5.175, 4.256], [3.185, 7.152, 6.724], [8.763, 4.141, 6.979], [0.225, 11.903, 4.074], [10.827, 0.792, 3.185], [11.995, 3.898, 0.284], [0.933, 6.164, 3.044], [10.873, 4.498, 2.656], [1.675, 8.422, 10.86], [8.476, 8.618, 8.345], [11.819, 1.288, 5.304], [6.751, 6.748, 1.713], [9.67, 3.002, 4.114], [7.652, 6.537, 8.238], [10.33, 2.891, 8.175], [0.426, 6.174, 0.694], [11.455, 2.106, 1.735], [6.356, 7.858, 6.93], [1.365, 0.487, 5.595], [2.992, 6.565, 11.617], [8.256, 1.659, 3.486], [10.157, 6.691, 11.803], [11.837, 9.237, 11.187], [2.42, 10.617, 10.49], [11.745, 7.742, 5.385], [10.031, 6.518, 7.335], [1.828, 7.923, 1.597], [1.586, 6.759, 5.442], [1.627, 8.32, 4.32]], "Si": [[1.964, 3.075, 7.337], [7.722, 9.134, 3.034], [5.73, 4.583, 2.551], [3.593, 3.172, 12.047], [10.568, 6.158, 8.697], [5.51, 1.732, 11.732], [5.258, 2.547, 3.552], [8.538, 12.221, 7.662], [2.274, 1.988, 3.316], [4.453, 11.68, 3.158], [8.906, 9.856, 7.625], [6.775, 3.831, 11.776], [6.429, 7.099, 11.203], [3.275, 1.701, 9.495], [5.75, 0.885, 1.854], [8.575, 5.914, 4.2], [9.28, 5.186, 2.103], [4.797, 8.034, 9.556], [8.068, 1.345, 2.024], [1.816, 12.354, 6.932], [0.366, 7.15, 8.399], [7.91, 4.257, 5.748], [9.975, 12.257, 2.372], [4.88, 4.741, 9.853], [4.13, 1.27, 6.029], [1.673, 4.535, 9.875], [11.414, 4.025, 8.061], [11.058, 8.306, 2.181], [10.772, 1.568, 10.937], [12.005, 4.581, 5.876], [5.827, 10.776, 5.871], [7.438, 7.845, 0.942], [2.889, 4.039, 5.201], [1.893, 1.598, 0.02], [9.915, 11.738, 10.795], [10.997, 3.643, 3.99], [11.508, 10.575, 1.621], [10.428, 11.261, 8.564], [11.821, 10.653, 11.681], [5.26, 3.888, 7.09], [0.259, 6.795, 6.089], [5.785, 8.724, 4.266], [3.258, 6.066, 7.739], [4.858, 10.135, 8.017], [9.661, 7.061, 0.791], [6.855, 2.12, 5.289], [8.787, 11.072, 3.944], [9.584, 8.008, 4.017], [2.497, 0.163, 1.937], [9.945, 9.744, 5.509], [0.165, 12.014, 8.406], [2.666, 7.415, 10.416], [4.37, 5.184, 0.661], [2.387, 9.572, 4.093], [6.219, 6.47, 7.437], [7.528, 0.053, 10.671], [0.943, 11.134, 3.017], [6.229, 6.18, 4.373], [0.313, 1.672, 9.581], [3.151, 10.67, 6.114], [0.664, 7.048, 1.877], [7.719, 4.126, 9.657], [7.721, 3.629, 1.474], [6.132, 1.866, 8.595], [7.638, 12.309, 5.516], [9.062, 2.324, 9.519], [4.222, 9.391, 2.646], [8.353, 6.355, 9.731], [12.006, 2.413, 0.394], [1.29, 11.581, 10.411], [5.376, 11.579, 9.907], [0.363, 2.216, 4.575]]}}, "notes_on_the_results": {"known_limit": "A later test found that the cells of amorphous Si₅₉H₂₈C₁₃ at 1.970 g/cm³ (a packing of 88) have partly unmixed. On average, Si is 88% of the atoms in a cell's richer half and 38% in the other, where a random mix would give about 66% and 52%. The means over the cells may therefore depend on their size, and needn't be a uniform film's. "}, "run_times": ["melt and quenches on learned NEPs in LAMMPS, and an anneal on PET-MAD-S 1.6, 6 runs (122 to 127 atoms): 4,939 to 5,544 s each on 4 vCPUs (AMD EPYC).", "r²SCAN+rVV10 relaxation in VASP, 6 runs (122 to 127 atoms): 523 to 855 s each on 16 vCPUs (AMD EPYC, Intel Xeon).", "r²SCAN response to a field in VASP, 3 runs (122 atoms): 1,526 to 2,131 s each on 16 vCPUs (AMD EPYC, Intel Xeon).", "r²SCAN+rVV10 force constants in VASP, 3 runs (122 atoms): 541 to 1,315 s each on 16 vCPUs (AMD EPYC, Intel Xeon).", "r²SCAN+rVV10 elastic constants in VASP, 6 runs (122 to 127 atoms): 1,065 to 2,391 s each on 16 vCPUs (AMD EPYC).", "HSE06 levels in VASP, 4 runs (122 to 127 atoms): 120 to 153 s each on 16 vCPUs (AMD EPYC, Intel Xeon).", "r²SCAN optical spectrum in VASP, 4 runs (122 to 127 atoms): 600 to 955 s each on 16 vCPUs (AMD EPYC, Intel Xeon).", "r²SCAN response to a field in VASP, with no result: 143 s on 16 vCPUs (AMD EPYC)."]}